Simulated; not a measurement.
{"formula": "Ni8PdP2", "space_group": "P-1", "property": "electric field gradients and quadrupole couplings", "method": {"name": "r²SCAN", "program": "our DFT code", "known_error": "In our tests on 74 crystals, 83 quadrupole couplings of various elements lay typically 10% from the measured ones, and within 25% four times in five, though small ones can be far off."}, "notes": ["The gradients are for atoms at rest. Vzz is the tensor's principal value of largest size. A coupling is the size of eQVzz/h, for the isotope's tabulated quadrupole moment Q (Stone, IAEA, INDC(NDS)-0833, 2021). A site's number counts its element's sites in the structure's order.", "The gradient at Ni1, Ni2, Ni3 and Ni4 is less sure than the known error says. In our repeats of gradients over 0.3 × 10²¹ V/m² that passed our other checks, our DFT code's and VASP's sizes differed by over a quarter at 17 of 48 sites of Ni and 12 of 44 of Ir, against 4% of all others."], "caution": "Some of these results are doubtful; see the notes after them.", "values": {"sites": {"Ni1": {"Vzz_1e21_V_per_m2": -4.42, "asymmetry": 0.45, "Vzz_axis": "at 82° to its shortest bond (to P)", "isotope": "61Ni", "quadrupole_coupling_size_MHz": 17.3, "highest_NQR_line_MHz": 8.95}, "Ni2": {"Vzz_1e21_V_per_m2": 3.5, "asymmetry": 0.6, "Vzz_axis": "at 28° to its shortest bond (to P)", "isotope": "61Ni", "quadrupole_coupling_size_MHz": 13.7, "highest_NQR_line_MHz": 7.26}, "Ni3": {"Vzz_1e21_V_per_m2": 2.93, "asymmetry": 0.18, "Vzz_axis": "at 27° to its shortest bond (to P)", "isotope": "61Ni", "quadrupole_coupling_size_MHz": 11.5, "highest_NQR_line_MHz": 5.77}, "Ni4": {"Vzz_1e21_V_per_m2": 4.16, "asymmetry": 0.35, "Vzz_axis": "at 14° to its shortest bond (to P)", "isotope": "61Ni", "quadrupole_coupling_size_MHz": 16.3, "highest_NQR_line_MHz": 8.31}, "Pd": {"Vzz_1e21_V_per_m2": null}, "P": {"Vzz_1e21_V_per_m2": -1.28, "asymmetry": 0.29}}}, "structure": {"cell": {"a": 4.405, "b": 4.952, "c": 6.371, "alpha": 108.53, "beta": 99.61, "gamma": 104.95}, "sites": [["Ni", "2i", 0.145, 0.8721, 0.3717], ["Ni", "2i", 0.2042, 0.4077, 0.4003], ["Ni", "2i", 0.2593, 0.5761, 0.972], ["Ni", "2i", 0.4038, 0.8896, 0.7619], ["Pd", "1a", 0, 0, 0], ["P", "2i", 0.4078, 0.3005, 0.6892]], "relaxed_in": "r²SCAN", "starting_structure": "a calculated one from the Alexandria database"}, "ground_state": {"method": "r²SCAN", "program": "our DFT code", "energy_above_hull_meV_per_atom": 107, "magnetic_order": "none"}, "notes_on_the_results": {"notes": ["In 10²¹ V/m², Vzz comes out as +3.46 (asymmetry 0.58) at Pd. That isn't given as a value, since it's what is left of large parts that cancel, on which our codes have disagreed.", "By Löwdin's projections, Ni1's d orbitals hold 8.90 electrons, and dxy + dx²−y² − (dxz + dyz)/2 − dz² is −0.12, with z along the axis of Vzz; Ni2's d orbitals hold 8.89 electrons, and dxy + dx²−y² − (dxz + dyz)/2 − dz² is +0.09, with z along the axis of Vzz; Ni4's d orbitals hold 8.89 electrons, and dxy + dx²−y² − (dxz + dyz)/2 − dz² is +0.10, with z along the axis of Vzz. These counts move charge from anions to cations, so they compare only between sites with like neighbours, and to about 0.03 electron. A positive imbalance makes Vzz more positive, but uneven p orbitals, which aren't counted, often outweigh it.", "At P, a coarser mesh of k-points may change the gradient by up to a quarter, or by 0.04 × 10²¹ V/m² where it is small."]}, "run_times": {"this_property": ["Our DFT code, r²SCAN single point with electric field gradients, 2 runs (11 atoms): 43 s (756 k-points) and 1.9 min (1,620 k-points) on 16 vCPUs (Intel Xeon).", "Our DFT code, r²SCAN single point (11 atoms, 756 k-points): 98 s on 16 vCPUs (Intel Xeon).", "Together these used 68 vCPU-minutes."]}}